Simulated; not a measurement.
{"formula": "PrVO4", "space_group": "I4_1/amd", "property": "Bader charges", "method": {"name": "r²SCAN, with Bader's analysis of the density", "program": "our DFT code", "known_error": "In our tests on ten compounds of lanthanides with 4f in the core, our DFT code's charge on the lanthanide was 0.03 to 0.08 e higher than VASP's, and no other element's differed by more."}, "notes": ["A Bader charge is not an oxidation state: in a salt it's usually smaller, and in an alloy it also counts how the atoms share the space.", "Our own script averages the atoms' charges, and gives any maximum of the density on a bond between two like atoms of a non-metal or metalloid to those atoms.", "The remaining notes are on the crystal's structure and ground state.", "Pr is calculated as trivalent, with its 4f electrons held in the core, so their moment and levels are left out. Its PAW file is pslibrary's, regenerated with an added f projector that was set by agreement with VASP.", "Pr's filled 4f level can really lie above the anions' bands, and narrow the gap greatly.", "The gap in r²SCAN is usually too narrow, unless a real 4f level lies inside it."], "caution": "The crystal's structure or ground state is in some doubt; see the notes after the results.", "values": {"mean_charges_e": {"Pr": 2.31, "V": 2.26, "O": -1.14}, "mean_basin_volumes_Å3": {"Pr": 16.6, "V": 7.5, "O": 16.2}}, "structure": {"origin_choice": 2, "cell": {"a": 7.415, "c": 6.479}, "sites": [["Pr", "4a", 0, 0.75, 0.125], ["V", "4b", 0, 0.25, 0.375], ["O", "16h", 0, 0.0717, 0.2075]], "relaxed_in": "r²SCAN", "starting_structure": "a calculated one from the Materials Project"}, "ground_state": {"method": "r²SCAN", "program": "our DFT code", "energy_above_hull_meV_per_atom": 0, "magnetic_order_without_4f_moments": "none"}, "notes_on_the_results": {"notes": ["The remaining notes are on the crystal's structure and ground state.", "Learned potentials relaxed some other structures of this formula and put them higher, and DFT didn't calculate them, so one may still be lower."]}, "run_times": {"this_property": ["Our DFT code, r²SCAN single point with Bader charges (12 atoms, 6×6×6 k-mesh): 17 s on 4 vCPUs (AMD EPYC)."]}}